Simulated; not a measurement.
{"material": "amorphous SiO₂/largely crystalline HfO₂ with an oxide layer of 50% La and 50% Pa", "family": "dipole layers between amorphous silica and largely crystalline hafnia", "design": {"dopant": "La", "codopant": "Pa", "share": 50}, "added_cations_1e14_per_cm2": {"La": 3.63, "Pa": 3.63}, "method": "Learned potentials made this structure. NEP89 quenched the two films, and PET-MAD relaxed them, and then, with every mass set to 25 u, melted the middle of the stack at 5000 K, held it at 3200 K for 4.5 ps, cooled it to 1400 K in 9 ps and then to 100 K, and relaxed it. r²SCAN at 500 eV (PAW, Γ point, dipole correction) then relaxed it for up to 12 steps, towards 0.12 eV/Å. Atoms tagged 0 stayed where the potentials put them, and those tagged 2 moved as one body. The undoped stacks' and crystalline oxides' values were calculated beforehand in the DFT code, with the same PAW files. A threshold shift is the vacuum step of a blank, which is the same stack with a layer of HfO₂, less this stack's.", "check_against_measurements": "This method missed its check: for six elements, differences between mean shifts were 0.32 V off, where 0.25 was allowed and predicting no change gives 0.44. That supports a large change's direction, and not its size. The other quantities are unchecked. No measured shift was compared for Pa.", "limits": "There is no silicon channel, gate metal or fixed charge, and the layer was put at the interface by hand. The potentials have no explicit long-range electrostatics. PET-MAD's energies favour large dipoles more than r²SCAN's do, so it probably exaggerates differences between layers. The slab's free faces can set its gap. The melt's height is fixed by an assumed volume for each oxide, which the added thickness mostly repeats.", "note": "This is one small glass. Its step scatters from glass to glass by 0.6 to 1.2 V, depending on the layer, so only the mean of many is a prediction. A state's shares are as the DFT code divides it among the atoms, and another division would give other shares.", "zero_of_the_shifts": "The blank only adds HfO₂ to HfO₂, which should shift nothing, yet its vacuum step lies 0.26 ± 0.05 V from that of the stack with no layer, for an unknown cause. So the zero of these shifts is unsure by about that much, and those from the blank were mostly more negative than the measured ones.", "threshold_shift_of_all_cells_V": {"mean": -0.387, "standard_error": 0.07, "cells": 128, "mean_from_the_stack_with_no_layer": -0.122}, "r2SCAN": {"vacuum_step_hafnia_less_silica_eV": -1.61, "slab_gap_eV": 3.008, "highest_filled_state_shares": {"O": 0.91, "Si": 0.01, "Hf": 0.01, "Pa": 0.06, "La": 0.01}, "lowest_empty_state_shares": {"O": 0.08, "Si": 0.0, "Hf": 0.0, "Pa": 0.91, "La": 0.0}, "threshold_shift_V": 0.659, "largest_force_left_eV_per_angstrom": 0.133, "dopants": {"La": {"effective_coordination_number": 5.49, "oxygen_bond_angstrom": 2.444, "share_of_its_oxygens_on_Si": 0.62, "share_of_its_oxygens_on_Hf": 0.24}, "Pa": {"effective_coordination_number": 5.33, "oxygen_bond_angstrom": 2.179, "share_of_its_oxygens_on_Si": 0.33, "share_of_its_oxygens_on_Hf": 0.44}}, "Si_O_Si_bridges": 40, "oxygens_on_one_Si": 16, "O_O_bonds": 0}, "structure_from_the_learned_potentials": {"cell_angstrom": [10.5, 10.5, 30.0], "elements": "O O O O Si O O Si O O O Si O O Si O O Si O O O O O O O O O O Si O Si O Si O O Si O Si O O O O Si O Si O O Si O O Si Si Si O O Si O O O O O Si Si O Si Si O Si Si Si O O O O O O O O O O Hf Hf Hf Hf Hf O Hf O O Hf Hf O O O O O O O O Hf O O O Hf Hf O Hf O O Hf Hf O Hf O O Hf O O O O O O Hf O O Hf Hf Hf O O Hf Hf Hf O Hf O O O O O O O O O Pa O O La O O O Pa La O O O Pa La O O O O Pa O O La O O", "tags": "010000101011000010001100101101100111011101101010101010001111111000110110212121212221211122121222221122121221111222212111122112112111222211111221111111111111111111111111", "positions_angstrom": [[1.927, 1.31, 7.837], [6.547, 7.228, 12.147], [3.949, 4.829, 6.066], [0.362, 1.265, 5.716], [1.901, 1.433, 6.204], [4.692, 8.739, 5.582], [8.642, 5.693, 11.633], [2.369, 4.428, 6.196], [10.444, 3.805, 12.043], [0.579, 6.617, 7.64], [9.482, 1.318, 11.544], [1.838, 7.984, 15.977], [9.398, 4.539, 7.417], [5.057, 4.369, 8.267], [8.849, 8.543, 6.262], [2.846, 0.21, 5.69], [1.094, 9.348, 12.127], [0.757, 1.27, 8.954], [10.086, 7.746, 5.541], [2.122, 8.178, 6.061], [8.533, 9.702, 12.795], [10.194, 8.142, 10.177], [7.41, 8.107, 5.629], [7.438, 3.297, 8.642], [6.423, 5.078, 10.435], [5.612, 6.641, 6.876], [4.812, 7.916, 9.72], [4.077, 8.211, 12.229], [5.364, 5.053, 6.836], [5.483, 0.556, 16.617], [5.403, 7.808, 13.158], [6.166, 9.104, 7.7], [8.04, 3.655, 7.165], [2.283, 4.916, 14.084], [0.031, 5.146, 9.756], [8.771, 8.431, 9.439], [9.86, 1.13, 8.149], [4.244, 1.623, 16.718], [4.247, 1.243, 11.934], [0.824, 2.426, 10.06], [2.357, 2.89, 5.643], [8.322, 9.87, 10.06], [7.282, 6.316, 11.03], [6.804, 4.389, 6.355], [0.287, 2.26, 11.63], [1.598, 4.3, 7.652], [5.193, 0.057, 9.696], [5.981, 8.136, 6.392], [6.877, 0.914, 11.571], [1.528, 5.65, 5.441], [5.442, 1.164, 10.868], [9.491, 1.085, 6.562], [6.111, 3.872, 9.407], [8.904, 10.156, 6.11], [3.611, 9.394, 7.888], [0.962, 7.053, 6.123], [1.538, 1.836, 12.552], [2.318, 8.055, 10.226], [7.702, 7.294, 9.827], [1.031, 10.354, 9.705], [5.648, 9.184, 14.005], [8.324, 0.155, 11.527], [3.679, 7.394, 10.805], [8.875, 8.168, 7.836], [4.966, 9.235, 8.779], [0.256, 5.11, 8.155], [3.639, 5.83, 11.096], [10.202, 5.287, 11.366], [3.306, 9.262, 6.288], [1.046, 8.983, 10.559], [5.39, 2.696, 10.246], [8.444, 2.309, 6.342], [2.459, 6.516, 24.497], [8.894, 0.117, 16.115], [2.455, 1.267, 24.499], [2.77, 7.484, 19.884], [5.957, 8.956, 24.555], [0.526, 2.723, 18.57], [4.204, 1.306, 22.545], [1.563, 9.142, 14.837], [9.458, 5.145, 23.025], [4.207, 2.559, 24.129], [0.708, 7.808, 24.127], [9.469, 4.157, 19.024], [7.706, 7.809, 24.127], [5.048, 3.076, 16.748], [0.91, 6.5, 20.452], [9.444, 0.18, 20.849], [7.706, 1.309, 22.544], [0.708, 2.558, 24.128], [0.596, 1.538, 20.38], [2.458, 8.957, 24.559], [2.322, 0.07, 20.862], [0.709, 4.03, 22.739], [0.703, 1.308, 22.543], [2.458, 3.708, 24.557], [9.456, 6.513, 24.497], [7.704, 6.558, 22.542], [5.692, 2.509, 19.841], [2.221, 9.276, 19.235], [5.956, 6.515, 24.497], [9.458, 3.704, 24.55], [4.184, 9.977, 19.119], [2.46, 10.395, 23.03], [9.38, 9.397, 19.074], [5.957, 1.266, 24.499], [5.957, 5.145, 23.026], [9.54, 4.762, 17.077], [9.451, 5.618, 20.744], [7.51, 6.569, 20.451], [4.122, 1.28, 20.255], [7.707, 9.282, 22.739], [5.957, 10.395, 23.029], [9.458, 8.953, 24.55], [5.958, 3.707, 24.554], [7.621, 1.59, 20.274], [4.205, 6.556, 22.54], [0.404, 8.353, 19.974], [7.731, 0.19, 18.816], [2.461, 2.563, 20.394], [6.012, 5.253, 20.958], [4.207, 4.029, 22.74], [4.207, 7.807, 24.127], [5.996, 0.163, 20.847], [7.826, 2.936, 18.618], [7.708, 2.559, 24.128], [6.133, 9.32, 19.065], [6.102, 3.989, 18.226], [4.207, 9.28, 22.74], [0.858, 5.222, 18.949], [2.338, 3.789, 18.673], [4.24, 6.149, 20.4], [9.459, 10.395, 23.027], [0.711, 9.281, 22.741], [2.458, 5.144, 23.027], [7.707, 4.031, 22.738], [5.627, 7.5, 19.808], [3.41, 1.806, 18.188], [7.683, 5.47, 18.796], [5.12, 6.601, 14.163], [2.304, 4.201, 16.708], [9.458, 1.263, 24.5], [0.706, 6.556, 22.542], [3.098, 1.262, 15.62], [4.118, 5.176, 15.383], [0.549, 6.316, 12.235], [7.886, 8.462, 20.074], [10.062, 7.992, 13.473], [4.656, 3.84, 13.982], [6.607, 8.607, 17.241], [2.471, 5.238, 20.967], [7.094, 9.921, 15.532], [2.889, 10.46, 13.288], [0.578, 0.16, 18.794], [9.415, 2.739, 20.592], [9.237, 7.862, 17.768], [8.189, 6.529, 16.515], [3.292, 3.824, 12.165], [8.118, 8.122, 15.042], [0.586, 6.955, 15.724], [9.063, 5.669, 14.72], [4.233, 4.796, 18.879], [0.465, 4.698, 15.299], [0.163, 2.72, 15.263], [3.155, 7.041, 16.018], [0.776, 0.906, 16.42], [6.237, 5.368, 16.659], [1.82, 8.901, 17.33]]}, "structure_after_r2SCAN": {"cell_angstrom": [10.5, 10.5, 30.0], "elements": "O O O O Si O O Si O O O Si O O Si O O Si O O O O O O O O O O Si O Si O Si O O Si O Si O O O O Si O Si O O Si O O Si Si Si O O Si O O O O O Si Si O Si Si O Si Si Si O O O O O O O O O O Hf Hf Hf Hf Hf O Hf O O Hf Hf O O O O O O O O Hf O O O Hf Hf O Hf O O Hf Hf O Hf O O Hf O O O O O O Hf O O Hf Hf Hf O O Hf Hf Hf O Hf O O O O O O O O O Pa O O La O O O Pa La O O O Pa La O O O O Pa O O La O O", "tags": "010000101011000010001100101101100111011101101010101010001111111000110110212121212221211122121222221122121221111222212111122112112111222211111221111111111111111111111111", "positions_angstrom": [[1.927, 1.31, 7.837], [6.532, 7.141, 12.065], [3.949, 4.829, 6.066], [0.362, 1.265, 5.716], [1.901, 1.433, 6.204], [4.692, 8.739, 5.582], [8.679, 5.703, 11.568], [2.369, 4.428, 6.196], [10.319, 3.673, 12.054], [0.579, 6.617, 7.64], [9.456, 1.194, 11.52], [1.825, 7.486, 15.638], [9.398, 4.539, 7.417], [5.057, 4.369, 8.267], [8.849, 8.543, 6.262], [2.846, 0.21, 5.69], [0.896, 9.299, 12.019], [0.757, 1.27, 8.954], [10.086, 7.746, 5.541], [2.122, 8.178, 6.061], [8.339, 9.853, 13.049], [10.164, 8.012, 10.104], [7.41, 8.107, 5.629], [7.438, 3.297, 8.642], [6.423, 4.957, 10.485], [5.612, 6.641, 6.876], [4.789, 7.886, 9.666], [3.999, 7.948, 12.139], [5.364, 5.053, 6.836], [5.276, -0.074, 16.629], [5.31, 7.54, 13.068], [6.166, 9.104, 7.7], [8.04, 3.655, 7.165], [2.253, 4.547, 13.832], [0.04, 5.032, 9.744], [8.718, 8.334, 9.439], [9.86, 1.13, 8.149], [4.12, 1.076, 16.459], [4.186, 1.146, 11.827], [0.832, 2.387, 10.095], [2.357, 2.89, 5.643], [8.255, 9.678, 10.254], [7.274, 6.228, 10.973], [6.804, 4.389, 6.355], [0.246, 2.136, 11.643], [1.598, 4.3, 7.652], [5.239, 0.038, 9.665], [5.981, 8.136, 6.392], [6.852, 0.952, 11.546], [1.528, 5.65, 5.441], [5.423, 1.138, 10.828], [9.491, 1.085, 6.562], [6.095, 3.83, 9.387], [8.904, 10.156, 6.11], [3.611, 9.394, 7.888], [0.962, 7.053, 6.123], [1.51, 1.706, 12.514], [2.278, 8.04, 10.163], [7.654, 7.158, 9.72], [0.982, 10.304, 9.628], [5.568, 8.96, 13.856], [8.242, 0.114, 11.622], [3.617, 7.265, 10.65], [8.875, 8.168, 7.836], [4.966, 9.235, 8.779], [0.256, 5.11, 8.155], [3.554, 5.688, 10.778], [10.194, 5.16, 11.327], [3.306, 9.262, 6.288], [0.97, 8.926, 10.461], [5.332, 2.646, 10.173], [8.444, 2.309, 6.342], [2.115, 6.054, 23.933], [9.025, -0.675, 16.204], [2.111, 0.805, 23.936], [2.393, 7.092, 19.51], [5.613, 8.494, 23.991], [0.224, 2.312, 18.106], [3.86, 0.845, 21.981], [1.75, 8.522, 14.385], [9.114, 4.683, 22.461], [3.863, 2.098, 23.565], [0.364, 7.347, 23.563], [9.148, 3.74, 18.528], [7.362, 7.347, 23.563], [4.896, 2.525, 16.393], [0.539, 6.114, 19.903], [9.087, -0.238, 20.272], [7.362, 0.847, 21.98], [0.363, 2.097, 23.564], [0.25, 1.104, 19.879], [2.114, 8.495, 23.995], [1.977, -0.344, 20.377], [0.365, 3.568, 22.175], [0.359, 0.846, 21.979], [2.113, 3.246, 23.993], [9.112, 6.051, 23.933], [7.36, 6.097, 21.978], [5.365, 2.075, 19.395], [1.867, 8.85, 18.793], [5.611, 6.054, 23.933], [9.113, 3.243, 23.986], [3.81, 9.507, 18.705], [2.115, 9.933, 22.466], [9.063, 8.965, 18.256], [5.613, 0.805, 23.936], [5.613, 4.684, 22.462], [9.206, 4.313, 16.562], [9.106, 5.2, 20.217], [7.179, 6.229, 19.876], [3.788, 0.82, 19.775], [7.363, 8.82, 22.175], [5.613, 9.934, 22.466], [9.114, 8.491, 23.986], [5.614, 3.245, 23.99], [7.356, 1.099, 19.771], [3.861, 6.095, 21.976], [0.018, 7.929, 19.365], [7.42, -0.195, 18.252], [2.129, 2.132, 19.931], [5.676, 4.848, 20.374], [3.863, 3.568, 22.176], [3.863, 7.346, 23.563], [5.688, -0.302, 20.289], [7.538, 2.48, 18.155], [7.363, 2.098, 23.564], [5.783, 8.995, 18.402], [5.823, 3.535, 17.913], [3.863, 8.818, 22.176], [0.507, 4.832, 18.412], [2.022, 3.444, 18.327], [3.921, 5.79, 19.83], [9.115, 9.933, 22.464], [0.367, 8.82, 22.177], [2.113, 4.683, 22.463], [7.362, 3.57, 22.174], [5.295, 7.111, 19.182], [3.095, 1.336, 17.766], [7.375, 5.024, 18.301], [5.069, 6.319, 14.051], [1.964, 3.626, 16.301], [9.113, 0.801, 23.936], [0.362, 6.094, 21.979], [3.083, 0.742, 15.25], [3.997, 4.706, 15.115], [0.643, 6.112, 12.164], [7.567, 8.072, 19.37], [10.098, 7.744, 13.34], [4.64, 3.6, 13.587], [6.557, 8.137, 16.687], [2.139, 4.774, 20.36], [7.183, 9.546, 15.185], [2.876, 10.178, 13.077], [0.306, -0.247, 18.322], [9.106, 2.341, 20.115], [9.001, 7.153, 17.283], [7.865, 6.015, 16.021], [3.225, 3.612, 11.842], [8.001, 7.753, 14.624], [0.554, 6.49, 15.336], [8.98, 5.342, 14.294], [3.897, 4.414, 18.323], [0.274, 4.28, 14.866], [-0.179, 2.302, 14.864], [3.097, 6.537, 15.93], [0.759, 0.755, 16.172], [5.97, 4.84, 16.248], [1.585, 8.517, 16.873]]}, "run_times": ["melt and quench of 2 cells with the learned potential PET-MAD, 64 runs (168 atoms): 1,933 to 6,230 s each on 4 vCPUs (AMD EPYC, Intel Xeon).", "r²SCAN relaxation, 128 runs (168 atoms): 371 to 2,107 s each on 16 vCPUs (AMD EPYC, Intel Xeon).", "HSE06 single point, 4 runs (168 atoms): 621 to 896 s each on 16 vCPUs (AMD EPYC, Intel Xeon)."]}